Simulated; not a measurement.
{"material": "amorphous SiO₂/largely crystalline HfO₂ with an oxide layer of 50% Be and 50% Ce", "family": "dipole layers between amorphous silica and largely crystalline hafnia", "design": {"dopant": "Be", "codopant": "Ce", "share": 50}, "added_cations_1e14_per_cm2": {"Be": 3.63, "Ce": 3.63}, "method": "Learned potentials made this structure. NEP89 quenched the two films, and PET-MAD relaxed them, and then, with every mass set to 25 u, melted the middle of the stack at 5000 K, held it at 3200 K for 4.5 ps, cooled it to 1400 K in 9 ps and then to 100 K, and relaxed it. r²SCAN at 500 eV (PAW, Γ point, dipole correction) then relaxed it for up to 12 steps, towards 0.12 eV/Å. Atoms tagged 0 stayed where the potentials put them, and those tagged 2 moved as one body. The undoped stacks' and crystalline oxides' values were calculated beforehand in the DFT code, with the same PAW files. A threshold shift is the vacuum step of a blank, which is the same stack with a layer of HfO₂, less this stack's.", "check_against_measurements": "This method missed its check: for six elements, differences between mean shifts were 0.32 V off, where 0.25 was allowed and predicting no change gives 0.44. That supports a large change's direction, and not its size. The other quantities are unchecked. No measured shift was compared for Be. No measured shift was compared for Ce.", "limits": "There is no silicon channel, gate metal or fixed charge, and the layer was put at the interface by hand. The potentials have no explicit long-range electrostatics. PET-MAD's energies favour large dipoles more than r²SCAN's do, so it probably exaggerates differences between layers. The slab's free faces can set its gap. The melt's height is fixed by an assumed volume for each oxide, which the added thickness mostly repeats.", "note": "This is one small glass. Its step scatters from glass to glass by 0.6 to 1.2 V, depending on the layer, so only the mean of many is a prediction. A state's shares are as the DFT code divides it among the atoms, and another division would give other shares.", "zero_of_the_shifts": "The blank only adds HfO₂ to HfO₂, which should shift nothing, yet its vacuum step lies 0.26 ± 0.05 V from that of the stack with no layer, for an unknown cause. So the zero of these shifts is unsure by about that much, and those from the blank were mostly more negative than the measured ones.", "threshold_shift_of_all_cells_V": {"mean": -0.338, "standard_error": 0.061, "cells": 125, "mean_from_the_stack_with_no_layer": -0.088}, "left_out_of_the_mean_because": "the gap was under 0.2 eV", "r2SCAN": {"vacuum_step_hafnia_less_silica_eV": -0.093, "slab_gap_eV": 0.171, "highest_filled_state_shares": {"O": 0.94, "Si": 0.01, "Hf": 0.02, "Be": 0.01, "Ce": 0.01}, "lowest_empty_state_shares": {"O": 0.03, "Si": 0.0, "Hf": 0.0, "Be": 0.0, "Ce": 0.96}, "threshold_shift_V": -2.293, "largest_force_left_eV_per_angstrom": 0.081, "dopants": {"Be": {"effective_coordination_number": 3.15, "oxygen_bond_angstrom": 1.598, "share_of_its_oxygens_on_Si": 0.67, "share_of_its_oxygens_on_Hf": 0.33}, "Ce": {"effective_coordination_number": 3.83, "oxygen_bond_angstrom": 2.146, "share_of_its_oxygens_on_Si": 0.44, "share_of_its_oxygens_on_Hf": 0.5}}, "Si_O_Si_bridges": 40, "oxygens_on_one_Si": 16, "O_O_bonds": 0}, "structure_from_the_learned_potentials": {"cell_angstrom": [10.5, 10.5, 29.0], "elements": "O Si Si Si O O O Si O O O Si Si O Si O Si Si Si O Si O O Si O O O Si Si O O O O O Si O O Si O O Si O O O O Si O O Si O O O O Si O Si O O O Si Si O O Si O O O O O O O O Hf O O Hf O O O O Hf O O Hf Hf O Hf O O O Hf O Hf O O O O O Hf O Hf O O O Hf O O Hf O O Hf Hf O O Hf O O O O Hf Hf O O O O Hf O Hf O O Hf O O O Hf O O O Hf O Hf O O Hf O Be O O Ce Ce Be Be O O Be O Ce O Ce O O O O O", "tags": "11100011111001000110111001011001110001011000001100101011000001110010000121212211121221122211111221212111221211112122221122111122221211222222112111111111111111111111", "positions_angstrom": [[9.57, 2.012, 12.674], [2.195, 3.44, 13.703], [3.698, 4.304, 11.45], [1.159, 3.825, 6.168], [6.919, 7.622, 6.184], [6.469, 1.469, 6.405], [10.45, 4.428, 10.262], [0.925, 5.051, 11.462], [9.159, 3.697, 14.726], [5.31, 8.275, 10.187], [5.011, 5.117, 16.21], [8.874, 3.632, 6.494], [10.361, 4.846, 8.669], [7.924, 5.139, 16.509], [3.841, 4.795, 5.972], [1.033, 4.197, 7.755], [7.846, 0.888, 7.083], [7.087, 0.784, 10.143], [4.423, 9.658, 10.257], [4.77, 3.497, 5.573], [5.199, 9.33, 14.973], [9.995, 1.387, 10.053], [1.019, 4.341, 12.904], [8.081, 8.376, 7.068], [1.217, 0.791, 8.405], [2.423, 5.178, 10.884], [1.856, 8.238, 7.586], [6.399, 7.345, 9.407], [0.433, 0.127, 9.608], [8.982, 2.022, 6.787], [10.392, 9.069, 9.038], [7.102, 10.235, 17.786], [3.424, 9.559, 11.469], [4.581, 3.966, 18.657], [2.26, 1.358, 7.302], [3.602, 4.779, 7.571], [3.718, 9.927, 8.796], [8.976, 1.517, 11.312], [2.317, 4.683, 5.38], [8.2, 10.478, 11.158], [9.932, 2.314, 14.267], [7.567, 8.204, 8.627], [1.594, 2.268, 6.154], [10.159, 4.002, 5.542], [4.715, 6.122, 5.65], [6.066, 3.047, 6.456], [3.316, 3.972, 14.72], [5.573, 0.348, 10.329], [0.318, 7.854, 8.061], [0.245, 6.421, 8.835], [0.939, 10.082, 10.994], [8.157, 9.908, 6.527], [1.59, 5.386, 16.354], [4.162, 3.597, 8.514], [7.582, 2.223, 10.777], [7.704, 4.515, 15.005], [7.372, 3.883, 5.932], [3.384, 2.216, 8.115], [7.768, 0.681, 8.668], [3.17, 9.232, 7.419], [5.41, 7.195, 6.66], [4.307, 3.723, 10.077], [4.791, 5.259, 12.143], [0.983, 7.176, 13.503], [5.585, 6.609, 8.175], [2.811, 0.039, 6.526], [7.223, 6.662, 10.607], [9.612, 7.793, 6.941], [8.996, 4.578, 7.816], [4.389, 8.449, 6.728], [5.712, 3.369, 8.028], [0.427, 6.54, 11.926], [4.147, 0.02, 23.192], [6.997, 5.265, 19.916], [5.62, 0.021, 21.807], [3.097, 0.047, 19.433], [2.855, 8.778, 23.564], [8.14, 7.019, 21.612], [9.511, 3.027, 17.683], [6.382, 3.689, 14.686], [8.253, 10.188, 16.005], [8.143, 3.52, 21.613], [6.933, 8.835, 19.982], [4.148, 3.521, 23.194], [6.732, 5.273, 22.098], [0.984, 8.7, 12.924], [0.393, 1.652, 18.313], [5.615, 7.022, 21.804], [0.048, 1.77, 23.615], [0.048, 8.772, 23.617], [5.456, 2.077, 18.318], [9.473, 1.636, 19.774], [8.346, 3.383, 19.454], [6.909, 1.648, 19.905], [2.073, 5.353, 19.908], [2.894, 0.022, 21.606], [5.295, 8.769, 23.62], [1.687, 0.043, 17.973], [9.399, 3.52, 23.195], [4.601, 6.68, 18.369], [1.481, 5.275, 22.093], [1.623, 1.719, 19.992], [9.457, 5.097, 19.327], [1.593, 3.231, 17.93], [1.485, 1.773, 22.091], [0.364, 7.024, 21.802], [2.136, 7.665, 17.706], [6.735, 1.771, 22.1], [4.074, 1.785, 19.748], [5.093, 8.301, 16.277], [5.673, 8.692, 18.221], [8.491, 6.944, 19.465], [5.619, 3.522, 21.807], [7.101, 7.159, 18.042], [1.484, 8.773, 22.09], [0.368, 0.022, 21.801], [0.046, 5.272, 23.617], [5.293, 5.272, 23.62], [1.666, 8.784, 19.962], [2.819, 3.496, 19.461], [9.397, 7.021, 23.194], [8.146, 0.015, 21.614], [6.955, 3.383, 18.012], [5.253, 8.267, 13.706], [6.55, 10.222, 15.02], [8.277, 10.423, 19.484], [2.892, 3.523, 21.61], [9.402, 0.019, 23.193], [8.106, 5.273, 23.568], [8.108, 1.773, 23.569], [0.468, 8.791, 18.264], [2.852, 5.277, 23.563], [4.22, 8.856, 19.65], [7.746, 5.931, 14.11], [6.733, 8.771, 22.097], [2.888, 7.03, 21.608], [0.367, 3.523, 21.802], [2.856, 1.774, 23.563], [4.144, 7.023, 23.192], [5.296, 1.771, 23.62], [2.995, 7.156, 19.451], [9.665, 10.405, 17.741], [8.106, 8.77, 23.57], [6.141, 5.302, 17.896], [3.97, 10.354, 15.108], [4.898, 3.606, 15.393], [4.513, 0.159, 17.812], [2.458, 6.789, 13.979], [6.218, 6.72, 12.713], [10.253, 5.004, 17.107], [8.826, 7.281, 14.499], [1.976, 9.46, 11.953], [9.924, 7.106, 17.887], [9.421, 1.069, 15.122], [4.26, 0.793, 16.266], [8.646, 8.426, 15.524], [3.323, 6.379, 15.942], [8.324, 8.03, 12.903], [9.43, 8.303, 11.365], [4.764, 2.256, 16.389], [3.11, 3.076, 12.353], [1.082, 2.418, 14.384], [9.51, 8.771, 19.743], [10.303, 6.777, 14.484]]}, "structure_after_r2SCAN": {"cell_angstrom": [10.5, 10.5, 29.0], "elements": "O Si Si Si O O O Si O O O Si Si O Si O Si Si Si O Si O O Si O O O Si Si O O O O O Si O O Si O O Si O O O O Si O O Si O O O O Si O Si O O O Si Si O O Si O O O O O O O O Hf O O Hf O O O O Hf O O Hf Hf O Hf O O O Hf O Hf O O O O O Hf O Hf O O O Hf O O Hf O O Hf Hf O O Hf O O O O Hf Hf O O O O Hf O Hf O O Hf O O O Hf O O O Hf O Hf O O Hf O Be O O Ce Ce Be Be O O Be O Ce O Ce O O O O O", "tags": "11100011111001000110111001011001110001011000001100101011000001110010000121212211121221122211111221212111221211112122221122111122221211222222112111111111111111111111", "positions_angstrom": [[9.527, 1.938, 12.614], [2.059, 3.206, 13.59], [3.586, 4.123, 11.431], [1.159, 3.825, 6.168], [6.919, 7.622, 6.184], [6.469, 1.469, 6.405], [10.374, 4.391, 10.244], [0.864, 4.968, 11.441], [9.129, 3.451, 14.732], [5.338, 8.307, 10.147], [4.906, 4.742, 16.001], [8.874, 3.632, 6.494], [10.361, 4.846, 8.669], [7.764, 4.771, 16.487], [3.841, 4.795, 5.972], [1.033, 4.197, 7.755], [7.846, 0.888, 7.083], [7.051, 0.782, 10.119], [4.433, 9.654, 10.244], [4.77, 3.497, 5.573], [5.038, 8.964, 14.737], [9.973, 1.399, 9.998], [0.921, 4.213, 12.862], [8.081, 8.376, 7.068], [1.217, 0.791, 8.405], [2.355, 5.039, 10.84], [1.856, 8.238, 7.586], [6.394, 7.33, 9.4], [0.407, 0.133, 9.583], [8.982, 2.022, 6.787], [10.392, 9.069, 9.038], [6.804, 9.89, 17.594], [3.408, 9.571, 11.434], [4.3, 3.526, 18.411], [2.26, 1.358, 7.302], [3.602, 4.779, 7.571], [3.718, 9.927, 8.796], [8.938, 1.526, 11.236], [2.317, 4.683, 5.38], [8.191, 10.473, 11.125], [9.852, 2.078, 14.223], [7.567, 8.204, 8.627], [1.594, 2.268, 6.154], [10.159, 4.002, 5.542], [4.715, 6.122, 5.65], [6.066, 3.047, 6.456], [3.239, 3.687, 14.556], [5.542, 0.375, 10.326], [0.318, 7.854, 8.061], [0.245, 6.421, 8.835], [0.893, 10.129, 11.012], [8.157, 9.908, 6.527], [1.308, 4.9, 15.937], [4.162, 3.597, 8.514], [7.546, 2.226, 10.733], [7.675, 4.271, 14.953], [7.372, 3.883, 5.932], [3.384, 2.216, 8.115], [7.768, 0.681, 8.668], [3.17, 9.232, 7.419], [5.41, 7.195, 6.66], [4.316, 3.67, 10.076], [4.632, 5.021, 12.246], [1.039, 7.097, 13.407], [5.585, 6.609, 8.175], [2.811, 0.039, 6.526], [7.076, 6.471, 10.558], [9.612, 7.793, 6.941], [8.996, 4.578, 7.816], [4.389, 8.449, 6.728], [5.712, 3.369, 8.028], [0.44, 6.496, 11.859], [3.843, -0.425, 23.002], [6.71, 4.835, 19.728], [5.316, -0.424, 21.617], [2.818, -0.374, 19.225], [2.551, 8.333, 23.374], [7.836, 6.574, 21.422], [9.273, 2.629, 17.577], [6.368, 3.517, 14.424], [8.046, 9.934, 15.871], [7.839, 3.075, 21.424], [6.639, 8.422, 19.774], [3.843, 3.076, 23.004], [6.427, 4.828, 21.908], [1.035, 8.653, 12.855], [0.114, 1.222, 18.172], [5.31, 6.577, 21.615], [-0.256, 1.325, 23.425], [-0.256, 8.327, 23.427], [5.213, 1.635, 18.103], [9.204, 1.207, 19.642], [8.075, 2.955, 19.294], [6.626, 1.223, 19.712], [1.794, 4.905, 19.668], [2.59, -0.423, 21.416], [4.991, 8.324, 23.43], [1.394, -0.407, 17.784], [9.095, 3.075, 23.005], [4.297, 6.245, 18.129], [1.177, 4.83, 21.903], [1.366, 1.279, 19.799], [9.194, 4.678, 19.272], [1.35, 2.803, 17.756], [1.18, 1.328, 21.901], [0.059, 6.579, 21.612], [1.784, 7.11, 17.531], [6.43, 1.326, 21.91], [3.828, 1.341, 19.545], [4.887, 7.918, 16.019], [5.412, 8.291, 17.996], [8.193, 6.533, 19.305], [5.315, 3.077, 21.618], [6.806, 6.761, 17.872], [1.18, 8.328, 21.9], [0.064, -0.423, 21.611], [-0.258, 4.827, 23.427], [4.989, 4.827, 23.43], [1.384, 8.333, 19.756], [2.588, 3.047, 19.293], [9.093, 6.576, 23.004], [7.841, -0.43, 21.424], [6.705, 2.95, 17.828], [5.222, 7.944, 13.443], [6.392, 9.86, 14.82], [7.98, 10.018, 19.324], [2.588, 3.078, 21.42], [9.098, -0.426, 23.004], [7.802, 4.828, 23.378], [7.804, 1.328, 23.379], [0.163, 8.358, 18.089], [2.548, 4.832, 23.374], [3.935, 8.437, 19.386], [7.858, 5.722, 14.112], [6.429, 8.326, 21.908], [2.584, 6.586, 21.418], [0.063, 3.078, 21.612], [2.552, 1.329, 23.373], [3.84, 6.578, 23.003], [4.992, 1.326, 23.43], [2.715, 6.724, 19.268], [9.372, 10.033, 17.605], [7.802, 8.326, 23.38], [5.904, 4.878, 17.742], [3.813, 9.997, 14.814], [4.843, 3.286, 15.187], [4.208, -0.214, 17.543], [2.482, 6.632, 13.84], [6.233, 6.321, 12.68], [10.187, 4.593, 17.169], [8.827, 7.034, 14.518], [1.992, 9.502, 11.923], [9.618, 6.663, 17.766], [9.288, 0.783, 14.968], [4.091, 0.436, 15.987], [8.533, 8.172, 15.499], [3.107, 5.898, 15.833], [8.268, 7.9, 12.78], [9.558, 8.438, 11.54], [4.679, 1.877, 16.1], [2.918, 2.842, 12.198], [0.996, 2.154, 14.274], [9.223, 8.362, 19.562], [10.337, 6.807, 14.371]]}, "run_times": ["melt and quench of 2 cells with the learned potential PET-MAD, 64 runs (164 atoms): 2,115 to 5,025 s each on 4 vCPUs (AMD EPYC, Intel Xeon).", "r²SCAN relaxation, 128 runs (164 atoms): 393 to 2,494 s each on 16 vCPUs (AMD EPYC, Intel Xeon).", "HSE06 single point, 4 runs (164 atoms): 397 to 763 s each on 16 vCPUs (AMD EPYC)."]}